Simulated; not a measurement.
{"formula": "Cd3TeS2", "space_group": "Fdd2", "property": "orbital make-up of the electronic states", "method": {"name": "r²SCAN+rVV10, with Löwdin's projections of the states", "program": "our DFT code", "known_error": "In our tests on 61 crystals, our DFT code and VASP agreed within 0.05 eV on a centre and 1 point on a share nine times in ten, but another choice of orbitals often changes a share by 10 to 60% of itself, and typically moves a centre by 0.1 eV, or by 0.3 for an early metal's d and 0.7 for a metal's p."}, "notes": ["Our DFT code projects the states on free atoms' orbitals, made orthogonal by Löwdin's method, and our own script averages over energy, so counts and shares are approximate.", "A shell's centre is the mean energy of the middle 80% of its filled states, over all its element's atoms, and its marks are the means around their 10% and 90% points. Its count includes its share of the bonds, so a formally empty shell has one too.", "In our tests against measurement (in arXiv:1505.05245 and arXiv:2007.11150), r²SCAN put the d states of Zn and Cd 1.6 to 3.2 eV too high.", "Energies are from the valence-band top, and states are counted down to −17 eV. A shell may have gaps between its marks, so its centre is a mean and needn't be a level. Weight in a distant band can pull a mark far out, and the centre too.", "The shares of the highest filled and the lowest empty state are means over any states that are degenerate with them. Those within 0.3 eV can differ, since a flatter band nearby can outweigh that state.", "These states are calculated without spin–orbit coupling, which would split Te 5p.", "The remaining notes are on the crystal's structure and ground state.", "Without spin–orbit coupling, a narrow gap in r²SCAN+rVV10 of a compound of Sb, Te, Hg or Tl can be too wide as well as too narrow."], "caution": "Some of these results are doubtful; see the notes after them.", "structure": {"cell": {"a": 8.579, "b": 25.74, "c": 12.114}, "sites": [["Cd", "16b", 0.0005, 0.2406, 0], ["Cd", "16b", 0.0184, 0.4186, 0.5164], ["Cd", "16b", 0.0182, 0.0783, 0.511], ["Te", "16b", 0.0017, 0.3295, 0.1331], ["S", "8a", 0, 0, 0.1355], ["S", "8a", 0, 0, 0.6361], ["S", "16b", 0.0006, 0.164, 0.1334]], "relaxed_in": "r²SCAN+rVV10", "starting_structure": "a calculated one from the Alexandria database"}, "values": {"filled_shells": {"Cd 4d": {"electrons_per_atom": 10.0, "centre_eV": -7.99, "lower_mark_eV": -8.2, "upper_mark_eV": -7.5}, "Te 5s": {"electrons_per_atom": 1.9, "centre_eV": -10.49, "lower_mark_eV": -10.8, "upper_mark_eV": -6.8}, "Te 5p": {"electrons_per_atom": 5.1, "centre_eV": -1.62, "lower_mark_eV": -4.4, "upper_mark_eV": -0.5}, "S 3p": {"electrons_per_atom": 5.2, "centre_eV": -2.46, "lower_mark_eV": -5.1, "upper_mark_eV": -0.9}}, "shares_within_0.3_eV_of_the_valence_band_top_percent": {"Te 5p": 57, "S 3p": 35, "Cd 4d": 5, "the rest": 3}, "shares_within_0.3_eV_of_the_conduction_band_bottom_percent": {"Te 5s": 8, "S 3p": 5, "Te 5p": 4, "the rest": 82}, "shares_of_the_highest_filled_state_percent": {"Te 5p": 59, "S 3p": 33, "Cd 4d": 5, "the rest": 2}, "shares_of_the_lowest_empty_state_percent": {"Te 5s": 9, "the rest": 90}}, "ground_state": {"method": "r²SCAN+rVV10", "program": "our DFT code", "energy_above_hull_meV_per_atom": 23, "magnetic_order": "none"}, "notes_on_the_results": {"notes": ["The rest of the states lies in shells that aren't named, such as most elements' outer s, or in no orbital, as between the atoms. At the conduction-band bottom it is so large that the named shells are a poor description. Most metals' empty p shells aren't projected on, so their neighbours' counts and shares take in part of that weight."]}, "run_times": {"this_property": ["Our DFT code, r²SCAN+rVV10 single point with density of states (24 atoms, 4×4×4 k-mesh, 8×8×8 k-mesh for the density of states): 2.8 min on 16 vCPUs (AMD EPYC)."]}}